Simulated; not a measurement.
{"formula": "BaCuAgAs2", "space_group": "I-4m2", "property": "Bader charges", "method": {"name": "r²SCAN, with Bader's analysis of the density", "program": "our DFT code", "known_error": "In our tests on over 100 crystals, our DFT code's and VASP's mean charges of an element differed by 0.01 e in the median, and by about 0.3 e at most, in perchlorates, where our DFT code's match a calculation with all the electrons."}, "notes": ["A Bader charge is not an oxidation state: in a salt it's usually smaller, and in an alloy it also counts how the atoms share the space.", "Our own script averages the atoms' charges, and gives any maximum of the density on a bond between two like atoms of a non-metal or metalloid to those atoms.", "Electrons between the atoms, as in an electride, count as an atom's unless the density has a maximum there."], "values": {"mean_charges_e": {"Ba": 1.32, "Cu": 0.15, "Ag": -0.03, "As": -0.72}, "mean_basin_volumes_Å3": {"Ba": 25.4, "Cu": 15.8, "Ag": 19.7, "As": 24.5}}, "structure": {"cell": {"a": 4.482, "c": 10.948}, "sites": [["Ba", "2a", 0, 0, 0], ["Cu", "2c", 0, 0.5, 0.25], ["Ag", "2d", 0, 0.5, 0.75], ["As", "4e", 0, 0, 0.3762]], "relaxed_in": "r²SCAN", "starting_structure": "a calculated one from the Alexandria database"}, "ground_state": {"method": "r²SCAN", "program": "our DFT code", "energy_above_hull_meV_per_atom": 69, "magnetic_order": "none"}, "run_times": {"this_property": ["Our DFT code, r²SCAN single point with Bader charges (5 atoms, 864 k-points): 23 s on 4 vCPUs (AMD EPYC)."]}}